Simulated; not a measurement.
{"formula": "YbHgSn", "space_group": "P6_3mc", "property": "surface energy and work function", "of": {"face": "(1 1 -2 0)", "termination": "YbHgSn, with YbHgSn at 2.41 Å beneath it as cut"}, "method": {"name": "r²SCAN on a slab", "program": "dft", "known_error": "In our r²SCAN tests, work functions were 0.2 eV too low on average and up to 0.7 (37 faces of 16 crystals), and five elements' mean surface energies within 21% of measurement; compounds' are untested."}, "notes": ["The surface stress is rough: in our test on one face of a metal, it went from 0.8 to 1.9 N/m with the mesh and the thickness.", "The cut breaks 12.5 Yb–Hg (3.12 to 3.69 Å), 12.5 Yb–Sn (3.25 to 3.53 Å) and 6.3 Hg–Sn (2.89 Å) bonds per nm², for the two new faces together.", "The slab is bare and stoichiometric. A learned potential (PET-OMat) chose its cut and starting positions, from which r²SCAN relaxed it. A reconstruction may have been missed, and no other thickness was tried.", "The values leave out spin–orbit coupling.", "The remaining notes are on the crystal's structure and ground state.", "r²SCAN binds trivalent Yb too weakly, by about 0.6 eV for each Yb atom beyond its usual error, and divalent YbCl₂ by 0.4, in our tests against measurement. It also puts Yb's filled 4f levels too high, which narrows the gap of a compound of divalent Yb or closes it."], "caution": "The crystal's structure or ground state is in some doubt; see the notes after the results.", "structure": {"cell": {"a": 4.826, "c": 7.649}, "sites": [["Yb", "2a", 0, 0, 0], ["Hg", "2b", "1/3", "2/3", 0.1843], ["Sn", "2b", "1/3", "2/3", 0.7825]], "relaxed_in": "r²SCAN", "starting_structure": "a calculated one from the Materials Project", "slab": {"atoms": 30, "thickness_A": 12.1, "surface_cell": {"a": 7.65, "b": 8.36, "gamma": 90.0}}}, "values": {"surface_energy_J_per_m2": 0.82, "work_function_eV": 3.94, "tensile_surface_stress_averaged_over_directions_N_per_m": 1.4, "outer_atoms_move_out_from_slab_middle_A": {"Hg": 0.14, "Sn": 0.26, "Yb": -0.14}}, "ground_state": {"method": "r²SCAN", "program": "dft", "energy_above_hull_meV_per_atom": 0, "magnetic_order": "none"}, "notes_on_the_results": {"notes": ["The remaining notes are on the crystal's structure and ground state.", "Learned potentials relaxed some other structures of this formula and put them higher, and DFT didn't calculate them, so one may still be lower.", "Spin–orbit coupling takes the ground state's density of states at the Fermi level from 0.23 to 0.44 per eV per atom."]}, "run_times": {"this_property": ["The learned potential PET-OMat, first guess at the structure, which DFT may not use (6 atoms): 10 s on 4 vCPUs (AMD EPYC).", "The learned potential PET-OMat, screening and relaxations of candidate slabs, 3 runs (at most 112 atoms): from 48 s (1 face) to 4.4 min (12 faces) on 16 vCPUs (AMD EPYC), summing to 7.2 min.", "r²SCAN relaxation in a fixed cell, 4 runs (cell with vacuum): from 18 s (12 atoms, 64 k-points, 6 steps) to 2.2 min (24 atoms, 40 k-points, 7 steps) on 16 vCPUs (AMD EPYC), summing to 5.1 min.", "r²SCAN single point, 4 runs: from 42 s (12 atoms, 756 k-points) to 79 s (24 atoms, 84 k-points, cell with vacuum) on 16 vCPUs (AMD EPYC), summing to 4.3 min.", "r²SCAN single point, 4 runs: from 32 s (6 atoms, 1,296 k-points) to 1.9 min (6 atoms, 1,512 k-points) on 4 vCPUs (AMD EPYC), summing to 5.3 min.", "Together these used 4.8 vCPU-hours.", "These runs were for 4 cuts of its faces together."]}}